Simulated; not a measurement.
{"formula": "GaAlSb2", "space_group": "P-4m2", "property": "a dopant's or impurity's charge states, levels and formation energy", "of": {"defect": "Ag on Ga's site"}, "series": ["Guests on Ga's site in GaAlSb2 (P-4m2)", "Ag on Ga's site in different crystals"], "results": {"r²SCAN+rVV10": {"method": {"name": "r²SCAN+rVV10 supercell at one k-point, searched from several starting structures in PBEsol, corrected for its size, and set against HSE06's band edges, with the energies of the states that are stable or nearly so from a larger supercell of 96 atoms at four k-points", "program": "VASP 6.6.1 for the supercells and the alignment of the band edges, and our DFT code for the host's permittivities, gap in HSE06 and competing phases, with our own scripts for the search, the relaxations and the size correction", "known_error": "As it's run here, against 33 measured levels of 4d and 5d metals on a site (21 in Si or Ge), this method was 0.18 eV off on average, or 14% of the gap (35% at worst), and mostly too high, where guessing mid-gap is 26% off. Any that it didn't find in the gap (5) count as at its edge. That passed our mark. The tests of the method as it's run here weren't blind: the calculation, and our rules for which values count, were refined after results on those cases had been seen, though nothing was fitted to them. Formation energies were checked only for 8 interstitial 3d metals in Si, and were 0.43 eV (16%) from measured ones on average, and mostly too low.", "formation_energies": "They are VASP's, all raised by 0.03 eV, which is our DFT code's difference from it on single points at a charge of −2, each with its own elements. That is because VASP's PAW files here are lighter."}, "values": {"host_band_gap_in_HSE06_eV": 1.09, "stable_charges": [0, -1, -2], "transition_levels": [{"charges": "0/-1", "above_valence_band_eV": 0.13, "below_conduction_band_eV": 0.96, "kind": "probably a shallow acceptor"}, {"charges": "-1/-2", "above_valence_band_eV": 0.44, "below_conduction_band_eV": 0.65}], "formation_energy_with_fermi_level_at_valence_band_top_eV": {"0": 1.88, "-1": 2.01, "-2": 2.45}, "formation_energy_with_fermi_level_in_mid_gap_eV": 1.36, "growth_for_these_energies": {"favours_the_defect": "most", "chemical_potentials_from_elements_at_0_K_eV": {"Ag": 0.0, "Ga": -0.41}, "in_equilibrium_with": ["elemental Ag", "elemental Sb", "solid GaSb from the Materials Project"]}, "unpaired_electrons": {"0": 0, "-1": 1, "-2": 0}}, "bader_charges": {"method": "Bader's partition of r²SCAN+rVV10's density in our DFT code, on VASP's structures and spins, in units of e. They are usually much smaller than formal charges.", "by_the_cell's_charge": {"0": {"guest": -0.13, "atom_that_it_replaces": 0.4, "nearest_neighbours": [{"element": "Sb", "count": 4, "mean_charge": -1.04, "in_the_perfect_crystal": -1.12}]}, "−1": {"guest": -0.14, "atom_that_it_replaces": 0.4, "nearest_neighbours": [{"element": "Sb", "count": 4, "mean_charge": -1.11, "in_the_perfect_crystal": -1.12}]}, "−2": {"guest": -0.15, "atom_that_it_replaces": 0.4, "nearest_neighbours": [{"element": "Sb", "count": 4, "mean_charge": -1.17, "in_the_perfect_crystal": -1.12}]}}}, "second_code": {"method": "Our DFT code repeated the stable states in r²SCAN+rVV10 as single points on VASP's structures and spins, with its own PAW files and its own energies of the elements. It then searched each for a lower electronic state, with the spin free and the atoms held. The structures, the band edges, any change in a larger supercell and any hydrogen-like estimate are taken from the first calculation, so those aren't checked.", "levels_above_valence_band": {"(0/−1)": {"VASP_eV": 0.13, "dft_eV": 0.13, "difference_as_percent_of_the_gap": -0.2}, "(−1/−2)": {"VASP_eV": 0.44, "dft_eV": 0.44, "difference_as_percent_of_the_gap": -0.1}}, "formation_energy_from_the_elements_in_mid_gap": {"VASP_eV": 1.74, "dft_eV": 1.77, "difference_as_percent": 2.0}, "search_by_charge": {"0": "It found no state more than 0.05 eV lower.", "−1": "It found no state more than 0.05 eV lower.", "−2": "It found no state more than 0.05 eV lower."}}}, "HSE06": {"method": {"name": "HSE06 supercell at one k-point, with the atoms relaxed from where r²SCAN+rVV10 left them after a search in PBEsol, and corrected for its size, with r²SCAN+rVV10's changes of energy in a larger supercell of 96 atoms at four k-points", "program": "Our DFT code, after the semilocal runs in VASP 6.6.1, with our own scripts for the search, the relaxations and the size correction", "known_error": "As it's run here, against 33 measured levels of 4d and 5d metals on a site (21 in Si or Ge), this method was 0.12 eV off on average, or 10% of the gap (32% at worst), and mostly too high, where guessing mid-gap is 26% off. Any that it didn't find in the gap (6) count as at its edge. That passed our mark. The tests of the method as it's run here weren't blind: the calculation, and our rules for which values count, were refined after results on those cases had been seen, though nothing was fitted to them."}, "values": {"host_band_gap_eV": 1.09, "stable_charges": [0, -1, -2], "transition_levels": [{"charges": "0/-1", "above_valence_band_eV": 0.2, "below_conduction_band_eV": 0.89, "doubt": "Its hole may be widely spread, which in so small a cell makes it too deep"}, {"charges": "-1/-2", "above_valence_band_eV": 0.53, "below_conduction_band_eV": 0.56, "doubt": "Its hole may be widely spread, which in so small a cell makes it too deep"}]}}, "DD-RSH-CAM": {"method": {"name": "DD-RSH-CAM supercell at one k-point, with the atoms relaxed from where r²SCAN+rVV10 left them after a search in PBEsol, and corrected for its size, with r²SCAN+rVV10's changes of energy in a larger supercell of 96 atoms at four k-points", "program": "Our DFT code, after the semilocal runs in VASP 6.6.1, with our own scripts for the search, the relaxations and the size correction", "known_error": "As it's run here, against 31 measured levels of 4d and 5d metals on a site (21 in Si or Ge), this method was 0.17 eV off on average, or 13% of the gap (32% at worst), and mostly too high, where guessing mid-gap is 25% off. Any that it didn't find in the gap (6) count as at its edge. That passed our mark. It gave no value for 2 more. The tests of the method as it's run here weren't blind: the calculation, and our rules for which values count, were refined after results on those cases had been seen, though nothing was fitted to them."}, "values": {"host_band_gap_eV": 1.16, "stable_charges": [0, -1, -2], "transition_levels": [{"charges": "0/-1", "above_valence_band_eV": 0.25, "below_conduction_band_eV": 0.91, "doubt": "Its hole may be widely spread, which in so small a cell makes it too deep"}, {"charges": "-1/-2", "above_valence_band_eV": 0.57, "doubt": "Its hole may be widely spread, which in so small a cell makes it too deep"}]}}}, "formation_energy_from_the_elements_in_mid_gap": {"about": "The guest comes from its element at 0 K, and any atom that it replaces returns to its own, so no compound limits their chemical potentials. The Fermi level is in the middle of HSE06's gap, and each method has its own lowest charge there. The elements have r²SCAN's structures and magnetic orders in each method, but for weak moments and moves worth under 0.05 eV, and any change that r²SCAN found in a larger supercell is added in each. Unless it's noted otherwise, the r²SCAN and rev-vdW-DF2 values are VASP's, shifted by our DFT code's difference from it on single points in r²SCAN. The HSE06 value comes from the same code and supercells as its levels, with no dispersion forces. The rev-vdW-DF2 value comes from single points in VASP on r²SCAN's structures and spins, at each charge within 0.5 eV of the lowest in r²SCAN. HSE06's and rev-vdW-DF2's formation energies haven't been checked against measurements.", "r²SCAN+rVV10": {"program": "VASP, shifted towards our DFT code", "charge": -2, "energy_eV": 1.77}, "HSE06": {"program": "our DFT code", "charge": -2, "energy_eV": 1.64, "by_charge_with_fermi_level_at_valence_band_top_eV": {"0": 2.0, "−1": 2.2, "−2": 2.73}}, "rev-vdW-DF2": {"program": "VASP, shifted towards our DFT code", "charge": -2, "energy_eV": 1.58}, "agreement": {"on_the_sign": "they agree", "spread_eV": 0.19, "spread_as_percent_of_the_mean_size": 11}}, "explaining_quantities": {"about": "These are for the first supercell, and the charges that came out stable, except those whose energy is only an estimate. Each functional relaxes from the last one's structure, and stops once it's predicted to gain under 8 meV more (16 in r²SCAN, after its first step), so distances may be a few hundredths of an Å off its own minimum, or still the last one's. One k-point can split bonds that should be equal, by as much as 6% for a soft centre in a narrow gap, and so a splitting of that size doesn't show a real distortion. A guest's move off its site may be false too. Orbitals are Kohn–Sham ones at the supercell's one k-point, which misses the band edges, and count from that functional's own valence-band top with no correction for the cell's charge, so they aren't transition levels. The nearest atoms needn't all be bonded.", "host_band_edges_on_r²SCAN+rVV10's_structure_with_the_mean_potentials_aligned": {"r²SCAN+rVV10": {"valence_band_top_eV": 0.0}, "HSE06": {"valence_band_top_eV": -0.23, "conduction_band_bottom_eV": 0.86}}, "host_static_permittivity_in_r²SCAN_principal_values": [13.6, 13.6, 13.6], "r²SCAN+rVV10": {"moments_and_shares": "within VASP's atomic spheres", "nearest_atoms_of_the_replaced_atom_Å": {"Sb": [2.65, 2.65, 2.65, 2.65]}, "by_charge": {"0": {"nearest_atoms_Å": {"Sb": [2.67, 2.67, 2.7, 2.71]}, "guest_off_its_site_Å": 0.02, "largest_move_of_a_host_atom_Å": 0.12, "the_cell's_moment_μB": 0, "highest_filled_orbital": {"eV": -0.15, "percent_on_the_guest": 15}, "lowest_empty_orbital": {"eV": 0.2, "percent_on_the_guest": 11}}, "-1": {"nearest_atoms_Å": {"Sb": [2.67, 2.67, 2.7, 2.7]}, "guest_off_its_site_Å": 0.01, "largest_move_of_a_host_atom_Å": 0.09, "the_cell's_moment_μB": 1, "moment_on_the_guest_μB": 0.07, "highest_filled_orbital": {"eV": 0.12, "percent_on_the_guest": 11}, "lowest_empty_orbital": {"eV": 0.32, "percent_on_the_guest": 14}}, "-2": {"nearest_atoms_Å": {"Sb": [2.67, 2.68, 2.68, 2.68]}, "guest_off_its_site_Å": 0.02, "largest_move_of_a_host_atom_Å": 0.08, "the_cell's_moment_μB": 0, "highest_filled_orbital": {"eV": 0.26, "percent_on_the_guest": 15}, "lowest_empty_orbital": {"eV": 1.55, "percent_on_the_guest": 1}}}}, "HSE06": {"moments_and_shares": "Hirshfeld's and Voronoi's, in our DFT code", "nearest_atoms_of_the_replaced_atom_Å": {"Sb": [2.65, 2.65, 2.66, 2.66]}, "by_charge": {"0": {"nearest_atoms_Å": {"Sb": [2.67, 2.68, 2.72, 2.72]}, "guest_off_its_site_Å": 0.01, "largest_move_of_a_host_atom_Å": 0.13, "the_cell's_moment_μB": 0, "highest_filled_orbital": {"eV": -0.18, "percent_on_the_guest": 10}, "lowest_empty_orbital": {"eV": 0.37, "percent_on_the_guest": 8}}, "-1": {"nearest_atoms_Å": {"Sb": [2.68, 2.68, 2.71, 2.72]}, "guest_off_its_site_Å": 0.01, "largest_move_of_a_host_atom_Å": 0.1, "the_cell's_moment_μB": 1, "moment_on_the_guest_μB": 0.1, "highest_filled_orbital": {"eV": 0.08, "percent_on_the_guest": 7}, "lowest_empty_orbital": {"eV": 0.51, "percent_on_the_guest": 10}}, "-2": {"nearest_atoms_Å": {"Sb": [2.68, 2.69, 2.69, 2.69]}, "guest_off_its_site_Å": 0.02, "largest_move_of_a_host_atom_Å": 0.08, "the_cell's_moment_μB": 0, "highest_filled_orbital": {"eV": 0.21, "percent_on_the_guest": 9}, "lowest_empty_orbital": {"eV": 1.93, "percent_on_the_guest": 1}}}}, "DD-RSH-CAM": {"moments_and_shares": "Hirshfeld's and Voronoi's, in our DFT code", "nearest_atoms_of_the_replaced_atom_Å": {"Sb": [2.66, 2.66, 2.66, 2.66]}, "by_charge": {"0": {"nearest_atoms_Å": {"Sb": [2.68, 2.68, 2.72, 2.73]}, "guest_off_its_site_Å": 0.02, "largest_move_of_a_host_atom_Å": 0.13, "the_cell's_moment_μB": 0, "highest_filled_orbital": {"eV": -0.17, "percent_on_the_guest": 9}, "lowest_empty_orbital": {"eV": 0.45, "percent_on_the_guest": 7}}, "-1": {"nearest_atoms_Å": {"Sb": [2.69, 2.69, 2.71, 2.72]}, "guest_off_its_site_Å": 0.01, "largest_move_of_a_host_atom_Å": 0.1, "the_cell's_moment_μB": 1, "moment_on_the_guest_μB": 0.09, "highest_filled_orbital": {"eV": 0.08, "percent_on_the_guest": 6}, "lowest_empty_orbital": {"eV": 0.58, "percent_on_the_guest": 9}}, "-2": {"nearest_atoms_Å": {"Sb": [2.69, 2.69, 2.69, 2.69]}, "guest_off_its_site_Å": 0.02, "largest_move_of_a_host_atom_Å": 0.08, "the_cell's_moment_μB": 0, "highest_filled_orbital": {"eV": 0.21, "percent_on_the_guest": 8}, "lowest_empty_orbital": {"eV": 1.92, "percent_on_the_guest": 1}}}}}, "structure": {"host": {"relaxed_in": "r²SCAN+rVV10", "relaxed_by": "our DFT code", "cell": {"a": 4.338, "c": 6.129}, "sites": [["Ga", "1a", 0, 0, 0], ["Al", "1c", 0.5, 0.5, 0.5], ["Sb", "2g", 0, 0.5, 0.2487]], "starting_structure": "an ordered model of a disordered alloy, made by putting other elements into a structure from the Materials Project or the Crystallography Open Database and relaxing it with the learned potential PET-OMat"}, "defect_in_r²SCAN+rVV10": {"supercell_vectors_Å": [[-4.338, -8.677, -6.129], [4.338, -8.677, 6.129], [-8.677, 4.338, 6.129]], "the_16_nearest_atoms_from_the_guest_by_charge_Å": {"0": [["Sb", 2.19, 0.0, -1.53], ["Sb", -2.18, -0.02, -1.54], ["Sb", 0.0, -2.17, 1.62], ["Sb", 0.01, 2.17, 1.62], ["Ga", -0.01, 4.25, -0.04], ["Ga", 0.02, -4.26, -0.03], ["Ga", -4.35, -0.02, -0.1], ["Al", -2.18, 2.18, 3.07], ["Ga", 4.35, 0.01, -0.06], ["Al", -2.2, 2.11, -3.11], ["Al", -2.18, -2.19, 3.08], ["Al", 2.21, -2.13, -3.09], ["Al", 2.21, 2.12, -3.11], ["Al", 2.19, -2.2, 3.07], ["Al", 2.19, 2.2, 3.07], ["Al", -2.19, -2.15, -3.12]], "-1": [["Sb", 2.19, 0.0, -1.54], ["Sb", -2.19, -0.02, -1.54], ["Sb", -0.01, -2.17, 1.6], ["Sb", 0.0, 2.17, 1.6], ["Ga", -0.03, 4.27, 0.0], ["Ga", 0.0, -4.28, 0.02], ["Ga", 4.33, 0.01, -0.04], ["Al", 2.2, 2.13, -3.08], ["Al", 2.2, -2.14, -3.07], ["Al", -2.22, 2.11, -3.08], ["Ga", -4.35, -0.02, -0.08], ["Al", -2.18, 2.19, 3.07], ["Al", -2.21, -2.15, -3.08], ["Al", 2.16, -2.21, 3.08], ["Al", -2.17, -2.2, 3.08], ["Al", 2.16, 2.21, 3.09]], "-2": [["Sb", -2.18, -0.02, -1.54], ["Sb", 2.19, 0.0, -1.55], ["Sb", 0.0, 2.18, 1.56], ["Sb", -0.01, -2.18, 1.56], ["Ga", -0.04, 4.31, 0.07], ["Ga", -0.01, -4.31, 0.07], ["Ga", 4.32, 0.02, -0.03], ["Al", 2.19, 2.14, -3.06], ["Al", 2.2, -2.14, -3.06], ["Ga", -4.33, -0.01, -0.07], ["Al", -2.23, 2.12, -3.05], ["Al", 2.12, -2.22, 3.08], ["Al", -2.23, -2.14, -3.05], ["Al", -2.15, 2.21, 3.07], ["Al", -2.15, -2.2, 3.08], ["Al", 2.12, 2.23, 3.09]]}}}, "notes": {"on all the methods": ["Charges from +2 to −4 were calculated, in a supercell of 48 atoms whose images lie 11.5 Å apart. There, at one mean-value k-point, away from Γ, VASP relaxed 42 defect structures with PBEsol, and then, with r²SCAN+rVV10, the best at each charge that the defect held. A relaxation stops, often at its first step in the second functional, once it is predicted to gain under 4 meV more in the first or 8 meV in the second (16 after its first step), and that gain is counted. One that runs out of steps may have up to 50 meV left. The size correction (after Kumagai and Oba) uses a static permittivity of 13.6. Of the structures in PBEsol, 16 began from random distortions, at charges of +1, 0, −1 and −2. Where PBEsol left other forms near the best there, the lowest few were relaxed in r²SCAN+rVV10 too. That stage found no clearly lower state that is counted.", "Only the nearest neighbours are listed, so longer bonds may be left out.", "Every value leaves out spin–orbit coupling, which in r²SCAN+rVV10 narrows the host's gap by 0.21 eV (28%).", "The host was relaxed with its symmetry kept. On a coarser k-mesh that both codes took, VASP's gap with the supercell's PAW files differs from our DFT code's in HSE06 by +0.032 eV (+2.9%), and in DD-RSH-CAM by +0.132 eV (+11.2%). The conduction-band bottom is set by our DFT code's gap, so depths below it from VASP's cells would change by as much against VASP's own.", "DD-RSH-CAM's share of exact exchange comes from the electronic permittivity in r²SCAN, and wasn't made self-consistent. Fitted to the screening in the random-phase approximation on r²SCAN's bands, its inverse range is 1.15 Å⁻¹.", "The search can still miss a lower structure. In 91 settled defects of a random sample, twelve further random starting structures at each charge that they held lowered the least energy at some Fermi level by over 0.1 eV in 11, in r²SCAN's first supercell. The median of those falls was 0.4 eV (17% of the gap), and the largest 1.9 eV. Counting unstable charges too, 27 of 424 states fell by over 0.1 eV. This record's values include no such further random structures.", "To scale any error here, 0.1 eV is 9.1% of this crystal's gap in HSE06. The tests and other runs of ours that the methods' notes cite mostly used earlier builds of the programs."], "on r²SCAN+rVV10": ["Aligned by the mean electrostatic potential, HSE06's valence-band top lies 0.23 eV below r²SCAN+rVV10's, and its conduction-band bottom 0.13 eV above r²SCAN+rVV10's, whose gap is 0.73 eV with the supercell's settings. Unless it is said below, a deep level stays put while those edges move, so its depth changes by that edge's shift.", "With r²SCAN+rVV10, VASP also relaxed the states that are stable or nearly so in a larger supercell, of 96 atoms whose images lie 15.0 Å apart, and corrected them likewise. That changed their energies by +0.09 eV at +1, +0.18 eV at 0, +0.07 eV at −1 and −0.04 eV at −2. In that cell they and the perfect crystal were last relaxed with four k-points in place of one, which by itself changed their energies by up to 0.01 eV, except that a state with a trapped or a widely spread carrier kept one, and takes that change from a state without it. The results include those changes, while the structures and the relaxation that follows a capture are the first cell's. Any other charge takes the change of the nearest one that was repeated. Counting from the valence-band top, the first cell alone gave (0/−1) at 0.24 eV; (−1/−2) at 0.55 eV. A still larger cell might move (0/−1) and (−1/−2) by up to as much again, either way.", "At a charge of 0 and −1 the hole has a wide orbital made of the band's own states, so that hole's energy is counted from the valence-band top, and moves with it from r²SCAN to HSE06.", "At a charge of −2, it has 4 Sb at 2.68 Å, where Ga had 4 Sb at 2.65 Å. At a charge of −1, with one unpaired electron and 43% of the atoms' spin on two Sb and one Ag, it has 4 Sb at 2.67 to 2.70 Å, where Ga had 4 Sb at 2.65 Å. At a charge of 0, it has 4 Sb at 2.67 to 2.71 Å, where Ga had 4 Sb at 2.65 Å.", "These energies put the crystal 4 meV per atom above its competing phases of other formulas, which is within the functional's error, so it is taken as level with them, which narrows the chemical potentials' range or fixes them.", "The following capture's numbers are only for information, and aren't settled, since a carrier has a wide orbital, which so small a cell confines. At a charge of −1 the defect can capture an electron from the conduction-band bottom, which frees 0.65 eV. The atoms then move, by 1.5 amu^½ Å in mass-weighted distance, and give 0.08 eV to phonons, so the emission peaks at 0.57 eV. They relax too little within the cell for the phonons' energy to be told from noise, but by a classical estimate the band is 0.15 eV wide at half its height at 300 K. As it came, that energy is 25 meV, for a Huang–Rhys factor of 3.1, which is only for information. The two states' parabolas cross 1.1 eV up, which is the classical barrier to capture without light. Any error in HSE06's gap passes into these energies.", "Where Ag has a partly filled d or f shell, its levels are less sure, since r²SCAN misplaces such a shell.", "These numbers aren't settled, and are only for information. With the Fermi level at the valence-band top, the formation energy came out at 2.00 eV at a charge of +1.", "With the Fermi level at the valence-band top, the formation energy is 2.51 eV at a charge of +2. By these runs that charge is never stable, and in a larger cell the defect may not keep it.", "The level (0/−1) is probably shallow, since nearly all of its depth is the correction for the cell's size.", "The chemical potentials rest on energies at 0 K in r²SCAN+rVV10, by our DFT code, of the elements, the host and any competing phases, each relaxed within its symmetry and searched for lower magnetic states in small cells. Those phases were picked from lists of known and predicted crystals by earlier calculations and learned potentials' estimates, so one may have been missed. Unmeasured cells that seem to be only the host with a little of the guest weren't counted."], "on HSE06": ["Our DFT code then relaxed the perfect cell and eight of the defect's structures in HSE06, on the same lattice but without dispersion forces. The perfect cell's atoms moved by up to 0.01 Å, which gained 0.00 eV, and the defect's structures were given the same moves beforehand. The valence-band top and the gap of 1.09 eV are HSE06's by our DFT code for the crystal's own cell, whose atoms were relaxed likewise, but on a k-mesh and with its symmetry kept. That hardly changed the gap.", "A carrier is widely spread in the hybrid. In so small a cell such a hole's exchange with itself and the size correction tend to make its level too deep, and it may really be shallow.", "At each structure's end our DFT code searched for a lower electronic state, with the net spin free. The atoms were held in that search, so it can miss a state that is lower only once they have moved. For the states that count it found none more than 0.03 eV lower.", "With r²SCAN+rVV10, VASP also relaxed the states that are stable or nearly so in a larger supercell, of 96 atoms whose images lie 15.0 Å apart, and corrected them likewise. That changed their energies by +0.09 eV at +1, +0.18 eV at 0, +0.07 eV at −1 and −0.04 eV at −2. In that cell they and the perfect crystal were last relaxed with four k-points in place of one, which by itself changed their energies by up to 0.01 eV, except that a state with a trapped or a widely spread carrier kept one, and takes that change from a state without it. HSE06 wasn't run in that cell, and its energies at those charges are given the same changes. A still larger cell might move a level by up to as much again, either way. Any other charge takes the change of the nearest one that was repeated.", "As the Fermi level rises through the gap, the defect's charge goes from 0 to −1, then −2. (0/−1) lies 0.20 eV above the valence-band top and 0.89 eV below the conduction-band bottom. (−1/−2) lies 0.53 eV above the valence-band top and 0.56 eV below the conduction-band bottom. No positive state was found to be stable in the gap (though the crossing (+1/0) lies only 0.04 eV inside the valence band).", "Counting from the valence-band top, the study from r²SCAN+rVV10's energies, in the same gap, has (0/−1) at 0.13 eV; (−1/−2) at 0.44 eV.", "At a charge of −2, it has 4 Sb at 2.69 Å, where Ga had 4 Sb at 2.65 Å. At a charge of −1, with one unpaired electron and 45% of the atoms' spin on two Sb and one Ag, it has 4 Sb at 2.68 to 2.72 Å, where Ga had 4 Sb at 2.65 Å. At a charge of 0, it has 4 Sb at 2.67 to 2.72 Å, where Ga had 4 Sb at 2.65 Å.", "The defect's own relaxation in HSE06 gained 0.02 eV at +2, 0.01 eV at +1, 0.01 eV at 0, 0.00 eV at −1 and 0.00 eV at −2. At a charge of 0 and −1 a carrier has a wide orbital, which in so small a cell gains up to 0.09 eV too much by exchange with itself, so it may be bound that much less.", "The following capture's numbers are only for information, and aren't settled, since a carrier has a wide orbital, which so small a cell confines. At a charge of −1 the defect can capture an electron from the conduction-band bottom, which frees 0.56 eV. The atoms then move, by 1.6 amu^½ Å in mass-weighted distance, and give 0.09 eV to phonons, so the emission peaks at 0.47 eV. Of that relaxation, 0.03 eV is the correction for the cell's size, mostly for the ions' polarisation beyond it. The motion and its forces are only those within the cell. They relax too little within the cell for the phonons' energy to be told from noise, but by a classical estimate the band is 0.16 eV wide at half its height at 300 K. As it came, that energy is 25 meV, for a Huang–Rhys factor of 3.7, which is only for information. The two states' parabolas cross 0.59 eV up, which is the classical barrier to capture without light. Any error in HSE06's gap passes into these energies.", "Where Ag has a partly filled d or f shell, its levels are less sure, since its starting structures and spins come from semilocal functionals, and a hybrid too can misplace such a shell."], "on DD-RSH-CAM": ["Our DFT code then relaxed the perfect cell and eight of the defect's structures in DD-RSH-CAM, on the same lattice but without dispersion forces. The perfect cell's atoms moved by up to 0.02 Å, which gained 0.02 eV, and the defect's structures were given the same moves beforehand. The valence-band top and the gap of 1.16 eV are DD-RSH-CAM's by our DFT code for the crystal's own cell, whose atoms were relaxed likewise, but on a k-mesh and with its symmetry kept. That narrowed the gap by 0.01 eV. DD-RSH-CAM's share of exact exchange falls from 100% at short range to 8% at long range, which is the inverse of the crystal's electronic permittivity, and is half way between at 0.4 Å.", "A carrier is widely spread in the hybrid. In so small a cell such a hole's exchange with itself and the size correction tend to make its level too deep, and it may really be shallow.", "At each structure's end our DFT code searched for a lower electronic state, with the net spin free. The atoms were held in that search, so it can miss a state that is lower only once they have moved. For the states that count it found none more than 0.03 eV lower.", "With r²SCAN+rVV10, VASP also relaxed the states that are stable or nearly so in a larger supercell, of 96 atoms whose images lie 15.0 Å apart, and corrected them likewise. That changed their energies by +0.09 eV at +1, +0.18 eV at 0, +0.07 eV at −1 and −0.04 eV at −2. In that cell they and the perfect crystal were last relaxed with four k-points in place of one, which by itself changed their energies by up to 0.01 eV, except that a state with a trapped or a widely spread carrier kept one, and takes that change from a state without it. DD-RSH-CAM wasn't run in that cell, and its energies at those charges are given the same changes. A still larger cell might move a level by up to as much again, either way. Any other charge takes the change of the nearest one that was repeated.", "As the Fermi level rises through the gap, the defect's charge goes from 0 to −1, then −2. (0/−1) lies 0.25 eV above the valence-band top and 0.91 eV below the conduction-band bottom. (−1/−2) lies 0.57 eV above the valence-band top and 0.59 eV below the conduction-band bottom. No positive state was found to be stable in the gap (though +1 misses by under 0.01 eV).", "Counting from the valence-band top, the study from r²SCAN+rVV10's energies, in HSE06's gap of 1.1 eV, has (0/−1) at 0.13 eV; (−1/−2) at 0.44 eV. That puts (0/−1) 0.96 eV and (−1/−2) 0.65 eV below HSE06's conduction-band bottom.", "At a charge of −2, it has 4 Sb at 2.69 Å, where Ga had 4 Sb at 2.66 Å. At a charge of −1, with one unpaired electron and 43% of the atoms' spin on two Sb and one Ag, it has 4 Sb at 2.69 to 2.72 Å, where Ga had 4 Sb at 2.66 Å. At a charge of 0, it has 4 Sb at 2.68 to 2.73 Å, where Ga had 4 Sb at 2.66 Å.", "The defect's own relaxation in DD-RSH-CAM gained 0.01 eV at +2, 0.01 eV at +1, 0.01 eV at 0, 0.00 eV at −1 and 0.00 eV at −2. At a charge of 0 and −1 a carrier has a wide orbital, which in so small a cell gains up to 0.14 eV too much by exchange with itself, so it may be bound that much less.", "The following capture's numbers are only for information, and aren't settled, since a carrier has a wide orbital, which so small a cell confines. At a charge of −1 the defect can capture an electron from the conduction-band bottom, which frees 0.59 eV. The atoms then move, by 1.7 amu^½ Å in mass-weighted distance, and give 0.09 eV to phonons, so the emission peaks at 0.50 eV. Of that relaxation, 0.03 eV is the correction for the cell's size, mostly for the ions' polarisation beyond it. The motion and its forces are only those within the cell. They relax too little within the cell for the phonons' energy to be told from noise, but by a classical estimate the band is 0.16 eV wide at half its height at 300 K. As it came, that energy is 25 meV, for a Huang–Rhys factor of 3.5, which is only for information. The two states' parabolas cross 0.73 eV up, which is the classical barrier to capture without light. Any error in DD-RSH-CAM's gap passes into these energies.", "Where Ag has a partly filled d or f shell, its levels are less sure, since its starting structures and spins come from semilocal functionals, and a hybrid too can misplace such a shell."]}, "run_times": ["HSE06 single point, with a search for lower states, in our DFT code, 2 runs (48 atoms): 63 to 322 s each on 8 vCPUs (AMD EPYC, Intel Xeon).", "HSE06 relaxation, with a search for lower states, in our DFT code, 9 runs (48 atoms): 96 to 2,576 s each on 8 vCPUs (AMD EPYC, Intel Xeon).", "HSE06 band edges of the host in our DFT code, 2 runs (4 atoms): 9 to 13 s each on 16 vCPUs (AMD EPYC, Intel Xeon).", "HSE06 relaxation of the host's own cell in our DFT code (4 atoms): 20 s on 8 vCPUs (Intel Xeon).", "DD-RSH-CAM single point, with a search for lower states, in our DFT code, 2 runs (48 atoms): 103 to 326 s each on 8 vCPUs (AMD EPYC, Intel Xeon).", "DD-RSH-CAM relaxation, with a search for lower states, in our DFT code, 9 runs (48 atoms): 146 to 4,465 s each on 8 vCPUs (AMD EPYC, Intel Xeon).", "DD-RSH-CAM band edges of the host in our DFT code, 2 runs (4 atoms): 12 s each on 16 vCPUs (AMD EPYC).", "DD-RSH-CAM relaxation of the host's own cell in our DFT code (4 atoms): 11 s on 8 vCPUs (AMD EPYC).", "HSE06 single point of a reference in our DFT code, 2 runs (1 to 4 atoms): 9 to 31 s each on 8 vCPUs (AMD EPYC).", "r²SCAN+rVV10 single point, with a search for lower states, in our DFT code, 4 runs (48 atoms): 39 to 76 s each on 8 vCPUs (AMD EPYC, Intel Xeon).", "r²SCAN+rVV10 single point of a reference in our DFT code, 2 runs (1 to 4 atoms): 4 to 5 s each on 8 vCPUs (AMD EPYC, Intel Xeon)."]}